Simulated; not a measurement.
{"fragment": "SiH4", "formula": "SiH4", "covered_by": "Br*, 7 in the cell, or 6.2 a nm²", "face": "Mo(110)", "about": "Part of a network of reactions for the thermal atomic layer deposition of Mo on itself. The slab was cut from the crystal at rev-vdW-DF2's lattice (a = 3.149 Å), and is 6.7 Å thick, with its lowest 50% of atoms held. In rev-vdW-DF2's tests of this slab with Cl, CO and an adatom, a finer k-mesh than the energies' moved an energy of adsorption by up to 0.03 eV (1.5%), a wider cell (where the site was the same) by 0.02 eV (0.8%), and more held layers by 0.02 eV (0.9%), where the percentages are of those energies' mean size. ", "method": "Plane-wave PAW DFT in our DFT code. rev-vdW-DF2 made the structures and vibrations, from starts that learned potentials proposed, and r²SCAN+rVV10, optB88-vdW and RPBE are single points on those structures. optB88-vdW is close kin to rev-vdW-DF2, so their agreement shows little. RPBE has no dispersion, so it binds large fragments too weakly, to the slab and to each other. A star marks what is adsorbed. Energies are electronic, with no zero-point energy unless they say so. PET-MAD ran with D3 dispersion. The slab is Mo64, with its lowest 32 atoms held, in a cell of 1.12 nm² by 25 Å, with a dipole correction. Its k-mesh is 2×2 shifted for structures and 3×3 for energies, which are extrapolated from a Gaussian smearing of 0.2 eV. Each energy had a search for lower electronic states. rev-vdW-DF2's also tested for a magnet, and the other methods have spin only where it found one. In a bond or a structure the slab's atoms are marked (s) and the layer's (l), and z is from the slab's highest atom under the layer alone. Atoms count as bonded within 1.22 times the sum of their covalent radii plus 0.1 Å, and hollows of different stacking aren't told apart. Wavenumbers are with the slab held still, so by the reduced mass the stretch of a bond to one of its atoms is too low, by up to about half where that atom is much the lighter. The layer is held still too, so the stretch of a heavy atom's bond to one of its light atoms can be several times too low. The layer's copies are spectators, and whatever the equation names is added to them. Every structure has that same count, which stay whole on the slab but are arranged anew, and its energy is taken against the layer alone, as its own search arranged it, which needn't be the lowest way. What is added can squeeze the spectators into the rest of a small cell, which can cost more than on a wide face at this coverage. Only a metal atom that is added, bare or in a complex, may bond to spectators, and not if one of its ligands is their like. Any other bond to one counts as another species, and so as another step. Whether such a layer would form, or last at a process's temperature, isn't tested here.", "the_layer_alone_in_rev-vdW-DF2": {"copies_by_their_bonds": {"Br to 3 Mo": 6, "Br to 4 Mo": 1}}, "known_errors": ["Against 9 binding energies of H, O and small molecules on Ru, Rh and Ir, derived from measurements, the mean absolute error was 0.33 eV (29% of the mean size) in rev-vdW-DF2, 0.49 (43%) in r²SCAN+rVV10, 0.33 (29%) in optB88-vdW and 0.29 (25%) in RPBE. In rev-vdW-DF2, all of them were too strong. RPBE's error is mostly that of NH₃ and two alkanes, which it binds too weakly or not at all. In rev-vdW-DF2, 7 differences between them of over 0.2 eV (0.61 on average) were 25% off, and 100% had the right sign. So rev-vdW-DF2 missed our pass mark (0.2 eV and 25%, with differences under 50% off and 85% right in sign). Trends between faces are barely tested. No measured case had a halogen, a precursor or a large ligand, or was on Mo or a compound.", "That check is of clean faces. Among spectators only two values were checked, water's binding among O on Ru and CO's barrier to burning among O on Rh (with 0.44 of a layer, against the measured 0.5), and the mean absolute error was 0.18 eV (20% of the mean size) in rev-vdW-DF2, 0.33 (37%) in r²SCAN+rVV10, 0.18 (21%) in optB88-vdW and 0.27 (30%) in RPBE. These are too few for a pass.", "A lower arrangement may exist. A fragment that is no step's reactant has seldom had such a start.", "Of 161 random states and tops on covered faces, a search twice as long from another seed found one lower by over 0.1 eV for 29 (18%), by 1.12 eV at most, and only a higher one for 25. It found one for 1 of the 2 that had none.", "In 14 random cases with no spin in the narrower cells, VASP's r²SCAN+rVV10 gave the saddles' heights over their two ends within 0.008 eV of this program's on average (1.0% of their mean size), and 0.04 eV at worst."], "search": "The learned potential PET-MAD relaxed 56 starts, and then 32 changes to the lowest. The starts brought the free molecule down onto the layer or into a hole in it, or took its poses from the clean face, so a lower form may lie behind a barrier. Some were set aside, as it broke up (27 starts). Another learned potential relaxed the lowest again. DFT relaxed 6 of the proposed structures.", "reaction": "SiH4(g) → SiH4*", "its_energy_eV": {"covered": {"rev-vdW-DF2": -1.28, "r²SCAN+rVV10": -1.53, "optB88-vdW": -1.07, "RPBE": -0.36, "range": "1.17 eV, 110% of their mean size (0.46 eV without RPBE)", "signs": "agree"}, "clean": {"rev-vdW-DF2": -2.45, "r²SCAN+rVV10": -2.78, "optB88-vdW": -2.26, "RPBE": -1.83}}, "rise_from_the_clean_face_eV": {"rev-vdW-DF2": 1.17, "r²SCAN+rVV10": 1.25, "optB88-vdW": 1.19, "RPBE": 1.46, "range": "0.29 eV, 23% of their mean size (0.08 eV without RPBE)", "signs": "agree"}, "entrance": "PET-MAD pressed the molecule through the layer onto the slab and lifted it off in several ways, and DFT relaxed only the highest point of the lowest one or two, with the height of its centre held and springs that keep its bonds from stretching far, which can raise it. A point whose layer then moved by over 0.8 Å is passed over, so the easiest way in may be lower. It lay 3.5 Å from the slab, and at -0.18 eV against the free molecule in rev-vdW-DF2. So no clear barrier over the gas was seen, but the potential may hide one further in.", "in_rev-vdW-DF2": {"bonded": "Si to 4 Mo; H to 1 Mo (×3)", "bonded_on_the_clean_face": "Si to 3 Mo; H to 1 Mo (×3)", "bonds_to_the_slab_Å": {"Si1–Mo(s)": [2.48, 2.54, 2.63, 3.13], "H2–Mo(s)": [1.81], "H4–Mo(s)": [1.83], "H5–Mo(s)": [1.89]}, "own_bonds_Å": {"Si1–H2": 1.77, "Si1–H3": 1.49, "Si1–H4": 1.72, "Si1–H5": 1.67}, "bader_charge_e": -0.57, "bader_charges_e": {"Si1": 1.55, "H2": -0.47, "H3": -0.61, "H4": -0.51, "H5": -0.54}, "work_function_eV": {"the_layer_alone": 4.38, "with_it": 4.51}, "wavenumbers_cm-1": "182 209 333 400 486 546 645 689 958 1096 1235 1378 1517 1572 2135", "to_the_nearest_spectators_Å": ["H5–Br(l) 2.78", "H2–Br(l) 3.29", "H4–Br(l) 3.31"], "structure_Å": "Si1 0.00 0.00 1.73; H2 1.12 1.36 1.59; H3 0.21 -0.11 3.20; H4 -0.87 -1.48 1.65; H5 -1.28 1.07 1.73; Mo(s) -0.66 -1.55 -0.17; Mo(s) -1.52 1.05 -0.14; Mo(s) 2.11 -1.54 0.00; Mo(s) 1.21 1.02 -0.19; Br(l) -3.78 -0.05 2.18; Br(l) 4.03 2.84 2.02; Br(l) -3.45 -3.52 1.99"}, "doubts": ["Some of these results are doubtful; see the notes after them."], "notes_on_the_results": {"doubts": ["In rev-vdW-DF2 1 of 6 starts of SiH4* didn't stay as they were. The lowest of those became SiH3* + H*, 0.11 eV above the given state, which may be short-lived.", "On PET-MAD 27 of 56 starts of SiH4* broke up, so it may split where it reaches the slab, as most of those starts put it in a ready hole in the layer. Its state is only the lowest that stayed whole.", "In rev-vdW-DF2 1 of 2 starts of SiH4* on the clean face didn't stay as they were. The lowest of those became SiH3* + H*, 0.32 eV below the given state, which may be short-lived.", "On PET-MAD 29 of 32 starts of SiH4* on the clean face broke up, so it may split as it lands. Its state is only the lowest that stayed whole."]}, "run_times": ["a search for a fragment's layers with the learned potential PET-MAD (78 atoms): 1,186 s on 16 vCPUs (AMD EPYC).", "anneals by molecular dynamics, and relaxations with a learned potential, and not DFT (71 atoms): 87 s on one shared H100.", "relaxations with a learned potential, and not DFT, 2 runs (71 to 76 atoms): 1 to 2 s each on one shared H100.", "rev-vdW-DF2 relaxation of a slab in our DFT code, 11 runs (71 to 76 atoms): 37 to 353 s each on 16 vCPUs (AMD EPYC, Intel Xeon).", "rev-vdW-DF2 single point on a slab in our DFT code, with a search for lower electronic states, 5 runs (71 to 76 atoms): 45 to 760 s each on 16 vCPUs (AMD EPYC, Intel Xeon).", "a search for a fragment's poses with the learned potential PET-MAD (69 atoms): 153 s on 16 vCPUs (AMD EPYC).", "a search for a fragment's poses among spectators with the learned potential PET-MAD (76 atoms): 500 s on 16 vCPUs (Intel Xeon).", "r²SCAN+rVV10 single point on a slab in our DFT code, with a search for lower electronic states, 3 runs (71 to 76 atoms): 154 to 178 s each on 16 vCPUs (AMD EPYC).", "optB88-vdW single point on a slab in our DFT code, with a search for lower electronic states, 3 runs (71 to 76 atoms): 67 to 116 s each on 16 vCPUs (AMD EPYC, Intel Xeon).", "RPBE single point on a slab in our DFT code, with a search for lower electronic states, 3 runs (71 to 76 atoms): 45 to 70 s each on 16 vCPUs (AMD EPYC, Intel Xeon).", "rev-vdW-DF2 force constants of an adsorbate by finite differences in our DFT code (76 atoms): 454 s on 16 vCPUs (AMD EPYC).", "rev-vdW-DF2 relaxation with a molecule's height held in our DFT code, with the learned potential PET-MAD choosing the steps, 2 runs (76 atoms): 88 to 127 s each on 16 vCPUs (AMD EPYC, Intel Xeon)."]}